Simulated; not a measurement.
{"material": "amorphous Si₈₃Ca₁₇ oxynitride with 61% N", "family": "silicate glasses and oxynitrides", "design": {"base": "Si", "second": "Ca", "second_percent": 17, "third": null, "third_percent": 0, "fourth": null, "fourth_percent": 0, "nitrogen": 61}, "nominal_atomic_percent": {"Ca": 7.08, "N": 35.61, "O": 22.77, "Si": 34.55}, "method": "The learned potential PET-MAD-S 1.6 cooled 6 melts of about 100 atoms (starting temperature 3400 to 4200 K) at 75 to 92 K/ps, with its pressure corrected to DFT's, to 45% of their starting temperature, and then to 300 K in a few ps. r²SCAN+rVV10 then relaxed each glass's atoms and volume at 0 K. Springs kept the hot anions from pairing. So fast a quench leaves more disorder than a real glass has, and the composition may really crystallise or unmix. VASP then calculated the cells in r²SCAN+rVV10 at one k-point, without spin. A cell counts as relaxed if no force is over 0.15 eV/Å. A learned potential proposes how the ions follow a strain or a field, and directions in which it slides are pinned. That can leave one cell's modulus a fifth too high. The moduli are Voigt's averages, an upper bound. Neighbours are counted within 1.32 times the cation's usual distance to its three nearest anions, and their means are over the cations. The mean bond length averages each kind of bond's median. The formation energy is from the elements' crystals and molecules, whose runs had their own cutoff and k-meshes, with no correction. The electrons' responses are plain r²SCAN's. The spectrum is of independent electrons on a finer mesh, with the empty bands raised by HSE06's shift. Tauc's line is fitted where α is 30,000 to 200,000 per cm, and no gap is given where it ends well below the cells' lowest transitions. The index is at 633 nm, from ε∞ in a finite field, with that spectrum's dispersion.", "check_against_measurements": {"summary": "Against measurements on dense films and bulk glasses of oxides and oxynitrides, this method's mean error, and its root-mean-square error in a change, were: density 1% low and 5% (45 cases); Young's modulus 18% low and 21% (29 cases); index 1% high and 3% (34 cases); dielectric constant κ 3% low and 37% (76 cases); Tauc gap 13% low and 23% (31 cases, and 1 with no value). Over amorphous materials of all sorts, they were 1% high and 2% for 50 bond lengths, and 1% high and 13% for 53 coordination numbers. No formation energy or thermal conductivity was compared.", "properties": {"density": {"bar": "met", "least_change_taken_as_resolved": "12%"}, "Young's modulus": {"bar": "missed, with an error in a change of 21% (23% among films), against a bar of 11% and 64% for predicting no change", "least_change_taken_as_resolved": "26%"}, "refractive index": {"bar": "missed, with an error in a change of 4.1% among films, against a bar of 3.5% and 19% for predicting no change", "least_change_taken_as_resolved": "7%"}, "dielectric constant κ": {"bar": "missed, with an error in a change of 37% (45% among films), against a bar of 15% and 90% for predicting no change", "least_change_taken_as_resolved": "45%"}, "Tauc gap": {"bar": "missed, with an error in a change of 23%, against a bar of 9% and 39% for predicting no change", "least_change_taken_as_resolved": "26%"}, "mean bond length": {"bar": "missed, with an error in a change of 2.7% among films, against a bar of 2% and 22% for predicting no change", "least_change_taken_as_resolved": "4%"}, "mean coordination number": {"bar": "missed, with an error in a change of 13% (15% among films), against a bar of 10% and 69% for predicting no change", "least_change_taken_as_resolved": "17%"}}}, "density_g_per_cm3": {"mean": 2.833, "standard_error": 0.028, "cells": 6}, "youngs_modulus_gpa": {"mean": 147.773, "standard_error": 6.603, "cells": 6}, "refractive_index": {"mean": 1.847, "standard_error": 0.012, "cells": 4}, "static_dielectric_constant": {"mean": 8.621, "standard_error": 0.289, "cells": 4}, "tauc_gap_ev": {"mean": 4.654, "standard_error": 0.146, "cells": 4}, "mean_coordination": {"mean": 4.352, "standard_error": 0.029, "cells": 6}, "mean_bond_length_angstrom": {"mean": 1.895, "standard_error": 0.007, "cells": 6}, "formation_energy_ev_per_atom": {"mean": -1.827, "standard_error": 0.014, "cells": 6}, "reuss_lower_bound_on_youngs_modulus_gpa": 137.024, "neighbours": {"Ca": {"N": {"number": 3.0, "median_distance_angstrom": 2.508}, "O": {"number": 3.167, "median_distance_angstrom": 2.459}}, "N": {"Ca": {"number": 0.589, "median_distance_angstrom": 2.508}, "Si": {"number": 2.701, "median_distance_angstrom": 1.734}}, "O": {"Ca": {"number": 0.971, "median_distance_angstrom": 2.459}, "Si": {"number": 1.832, "median_distance_angstrom": 1.657}}, "Si": {"N": {"number": 2.779, "median_distance_angstrom": 1.734}, "O": {"number": 1.207, "median_distance_angstrom": 1.657}}}, "spectrum": {"note": "Near and below the gap it includes the defect states that so fast a quench leaves.", "photon_energy_ev": [3.7, 4.2, 4.7, 5.2, 5.7, 6.2, 6.7, 7.2, 7.7], "epsilon_2": [0.001, 0.019, 0.065, 0.186, 0.354, 0.753, 1.148, 1.615, 2.215]}, "notes_on_the_results": {"remarks": ["HSE06's highest filled and lowest empty levels at Γ, which may be a defect's, lie 3.36, 4.10, 4.19, 4.26 eV apart in the cells. It puts the six levels on each side of the gap 0.97 eV further apart, on average, than r²SCAN does.", "Tauc's line is fitted to the cells' mean r²SCAN spectrum of independent electrons, raised by that much, where α is 30,000 to 200,000 cm⁻¹. α first reaches 10,000 cm⁻¹ at 4.80 eV and 100,000 cm⁻¹ at 6.15 eV.", "The cells' own indices are 1.870, 1.861, 1.843, 1.815, and those cells' mean density is 2.814 g/cm³."]}, "run_times": ["melt and quench on the learned potential PET-MAD-S 1.6 (with VASP's single points, to correct its pressure), 6 runs (96 to 101 atoms): 5,778 to 6,545 s each on 4 vCPUs (AMD EPYC).", "r²SCAN+rVV10 relaxation in VASP, 6 runs (96 to 101 atoms): 216 to 523 s each on 16 vCPUs (AMD EPYC, Intel Xeon).", "r²SCAN response to a field in VASP, 4 runs (101 atoms): 844 to 1,541 s each on 16 vCPUs (AMD EPYC, Intel Xeon).", "r²SCAN+rVV10 force constants in VASP, 4 runs (101 atoms): 485 to 523 s each on 16 vCPUs (AMD EPYC).", "r²SCAN+rVV10 elastic constants in VASP, 6 runs (96 to 101 atoms): 694 to 1,055 s each on 16 vCPUs (AMD EPYC, Intel Xeon).", "HSE06 levels in VASP, 4 runs (101 atoms): 98 to 147 s each on 16 vCPUs (AMD EPYC, Intel Xeon).", "r²SCAN optical spectrum in VASP, 4 runs (101 atoms): 496 to 603 s each on 16 vCPUs (AMD EPYC)."]}